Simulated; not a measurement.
{"formula": "LaPdSbO6", "space_group": "P312", "property": "relaxed structure and formation energy", "method": {"name": "r²SCAN", "program": "dft", "known_error": "On oxides and halides in our tests, it missed measured formation enthalpies by 0.07 eV per atom and volumes by 1% on average. Its competing phases and elements may have used one too. Put on one zero, their energies agreed within 0.13 meV per atom in nine of ten, but about one magnetic run in fifty ended in another state."}, "notes": ["A learned potential took the relaxation's first steps, and DFT finished it. No distortion of lower symmetry was looked for, except any that an order of spins or orbitals brings, so the crystal may be unstable against one.", "The values with spin–orbit coupling rest on a further run, with no atom moved. All the others leave it out.", "The hull is built from a list of measured and predicted phases of these elements, in the same method. Most of those were relaxed by a learned potential and then loosely by DFT, which in a few left the potential's cell as it was.", "In our tests the cohesive energies of 22 transition metals missed by 0.4 eV per atom on average, and a compound carries its elements' errors in proportion.", "In our tests on compounds of Rh, Ir, Pd, Pt or Au with oxygen or a halogen, the gap in r²SCAN was typically 30 to 50% narrower than HSE06's, which may itself be too wide."], "values": {"formation_energy_eV_per_atom": -1.907, "energy_above_hull_meV_per_atom": 0, "cohesive_energy_eV_per_atom": 4.98, "band_gap_eV": 2.22, "gap_is_direct": true, "least_direct_gap_eV": 2.22, "density_g_per_cm3": 6.19, "volume_Å3_per_atom": 13.8, "magnetic_order": "none", "formation_energy_with_spin_orbit_eV_per_atom": -1.906, "band_gap_with_spin_orbit_eV": 2.17, "least_direct_gap_with_spin_orbit_eV": 2.17, "dimensions_of_bonding": 3, "is_polar": false, "nearest_neighbours_Å": {"Sb–O": 1.99, "Pd–O": 2.0, "La–O": 2.44}, "neighbours": {"La": "6 O at 2.44 Å [LaO₆ octahedron, angles 86 to 95°]", "Pd": "6 O at 2.00 Å [PdO₆ octahedron, angles 81 to 94°]", "Sb": "6 O at 1.99 Å [SbO₆ octahedron, angles 82 to 94°]", "O": "1 Sb at 1.99 Å, 1 Pd at 2.00 Å (Sb–O–Pd 98°) and 1 La at 2.44 Å"}, "shortest_distances_of_other_pairs_Å": {"Pd–Sb": 3.02, "La–Pd": 4.0, "La–Sb": 4.0}, "lowest_mixture_of_other_formulas": [{"formula": "LaSbO4", "space_group": "P2_1/c", "share_of_atoms": 0.667, "formation_energy_eV_per_atom": -2.58, "structure_is_from": "the Materials Project"}, {"formula": "PdO2", "space_group": "Pnnm", "share_of_atoms": 0.333, "formation_energy_eV_per_atom": -0.449, "structure_is_by_analogy": true}], "energy_above_that_mixture_meV_per_atom": -38}, "structure": {"cell": {"a": 5.232, "c": 5.237}, "sites": [["La", "1a", 0, 0, 0], ["Pd", "1d", "1/3", "2/3", 0.5], ["Sb", "1f", "2/3", "1/3", 0.5], ["O", "6l", 0.3673, 0.0014, 0.7107]], "relaxed_in": "r²SCAN", "before_relaxation": {"source": "a calculated one, made by putting other elements into a structure from the Materials Project or the Crystallography Open Database and relaxing it with the learned potential PET-OMat", "space_group": "P312", "cell": {"a": 5.286, "c": 5.246}, "sites": [["La", "1a", 0, 0, 0], ["Pd", "1d", "1/3", "2/3", 0.5], ["Sb", "1f", "2/3", "1/3", 0.5], ["O", "6l", 0.3654, 0.0001, 0.7124]]}}, "notes_on_the_results": {"notes": ["Through its 6 O, La shares corners with 6 Pd and 6 Sb. Through its 6 O, Pd shares edges with 3 Sb, and corners with 6 La. Through its 6 O, Sb shares edges with 3 Pd, and corners with 6 La.", "The formation energy is relative to double hcp La, fcc Pd (ferromagnetic in r²SCAN, unlike the real metal; the moments lower that metal by about 10 meV per Pd atom), rhombohedral Sb and O₂ molecules.", "Another structure of this formula, one built by analogy with a form of BiPdSbO₆, in space group P-31c, is level with the crystal, and has nearly the same volume.", "No moments survive from a start with parallel spins.", "The band gap is direct, at a point near k = (0.66, −0.33, 0.05). The valence bands are as high at M, to within 0.01 eV. Here k is in the reciprocal axes of the conventional cell."]}, "run_times": {"relaxation_and_ground_state": ["The learned potential PET-MAD, first guess at the structure, which DFT may not use (9 atoms): 12 s on 4 vCPUs (AMD EPYC).", "r²SCAN single point, 3 runs (9 atoms): from 5 s (4×4×4 k-mesh) to 8 s (7×7×7 k-mesh) on 4 vCPUs, summing to 21 s.", "r²SCAN relaxation (9 atoms, 81 k-points, 5 steps): 12 s on 4 vCPUs (Intel Xeon Platinum 8488C).", "r²SCAN single point with band energies, 3 runs (9 atoms, 81 k-points): from 9 s (bands at 51 k-points) to 28 s (bands at 67 k-points) on 4 vCPUs, summing to 47 s.", "r²SCAN+SOC single point with band energies (9 atoms, 4×4×4 k-mesh, bands at 11 k-points): 24 s on 4 vCPUs (Intel Xeon Platinum 8259CL).", "Together these used 7.7 vCPU-minutes."]}}